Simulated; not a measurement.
{"formula": "Ge3Ir2S3", "space_group": "R-3", "property": "point defect", "of": {"defect": "O on S's site", "site": ["S", "18f", 0.0251, 0.1881, 0.8348]}, "method": {"name": "HSE06 supercell at one k-point, with the atoms held where r²SCAN left them after a search in PBEsol, and corrected for its size", "program": "VASP 6.6.1, with our DFT code for the band gap and the permittivities, our DFT code for the step to the valence-band top, and pydefect 0.10.1 for the correction", "known_error": "This sort of defect wasn't checked systematically, but donors' levels deeper than 0.1 eV were 0.3 eV from measured ones on average, and anion vacancies' 0.5 eV. Any check of this hybrid's levels against measurement, here or in the notes, used r²SCAN's step from the supercell's highest filled level to the valence-band top. None was repeated with the hybrid's own step, which is used here. That step is calculated in our DFT code, and is taken to be the same in VASP."}, "notes": ["An electron that might trap itself beside it wasn't sought. Only the nearest neighbours are listed, so longer bonds may be left out.", "The remaining notes are on the crystal's structure and ground state.", "The gap in r²SCAN is typically 20 to 30% too narrow, by our tests."], "caution": "Some of these results are doubtful; see the notes after them.", "structure": {"cell": {"a": 11.768, "c": 14.482}, "sites": [["Ge", "18f", 0.0168, 0.1781, 0.3399], ["Ge", "18f", 0.0588, 0.6, 0.6027], ["Ir", "6c", 0, 0, 0.2482], ["Ir", "18f", 0.0004, 0.4987, 0.7528], ["S", "18f", 0.0251, 0.1881, 0.8348], ["S", "18f", 0.0508, 0.596, 0.0958]], "relaxed_in": "r²SCAN", "starting_structure": "a calculated one from the Open Quantum Materials Database"}, "values": {"host_band_gap_eV": 1.59, "stable_charges": [0, -1, -2], "transition_levels": [{"charges": "0/-1", "above_valence_band_eV": 1.34, "below_conduction_band_eV": 0.25}, {"charges": "-1/-2", "above_valence_band_eV": 1.45, "below_conduction_band_eV": 0.15}]}, "ground_state": {"method": "r²SCAN", "program": "our DFT code", "energy_above_hull_meV_per_atom": 0, "magnetic_order": "none"}, "notes_on_the_results": {"notes": ["Charges from +2 to −2 were calculated, in a supercell of 64 atoms whose images lie 11.8 Å apart. There, at one mean-value k-point, away from Γ, VASP relaxed 23 defect structures with PBEsol, and then, with r²SCAN, the best at each charge that the defect held. A relaxation stops, often at its first step in the second functional, once it is predicted to gain under 4 meV more in the first or 8 meV in the second, and that gain is counted. One that runs out of steps may have up to 50 meV left. The size correction (after Kumagai and Oba) uses a static permittivity of 16.6 to 17.0 by axis. Of two sites it is on the one that is lowest at a charge of 0, by 0.01 eV in PBEsol. Its other charges were started only there, and on another site its levels may differ.", "VASP then ran HSE06 on three of the defect's structures and on the perfect cell, with the atoms held. Those are the states that were stable in r²SCAN or might become so, and the hybrid hasn't tested any other charge. The valence-band top is the perfect cell's highest level, moved by HSE06's own step from its k-point to the true top, and the gap of 1.6 eV is HSE06's by our DFT code. These values leave out spin–orbit coupling, which hardly changes the ground state's gap. The step from the perfect cell's highest filled level to the valence-band top is 0.73 eV, by two HSE06 runs in our DFT code on r²SCAN's structures: the perfect supercell at its one k-point, and the crystal's own cell on a k-mesh. Having only one k-point shifts that level, usually downwards through the exact exchange, and counting the step from it cancels that error.", "As the Fermi level rises through the gap, the defect's charge goes from 0 to −1, then −2. (0/−1) lies 1.34 eV above the valence-band top and 0.25 eV below the conduction-band bottom. (−1/−2) lies 1.45 eV above the valence-band top and 0.15 eV below the conduction-band bottom. No positive state was found to be stable in the gap.", "Counting from the valence-band top, the study from r²SCAN's energies, in the same gap, has (0/−1) at 1.25 eV; (−1/−2) at 1.40 eV.", "At a charge of 0, it has 1 Ge at 1.85 Å and 2 Ir at 2.32 to 2.39 Å, where S had 2 Ge at 2.37 to 2.57 Å and 2 Ir at 2.40 to 2.43 Å (of which 1 Ge is now 3.34 Å away), and lies 0.5 Å off the site. At a charge of −1, with one unpaired electron and 39% of the atoms' spin on one Ge, it has 1 Ge at 1.83 Å and 2 Ir at 2.34 to 2.40 Å, where S had 2 Ge at 2.37 to 2.57 Å and 2 Ir at 2.40 to 2.43 Å (of which 1 Ge is now 3.21 Å away), and lies 0.6 Å off the site. At a charge of −2, it has 1 Ge at 1.84 Å and 2 Ir at 2.30 to 2.37 Å, where S had 2 Ge at 2.37 to 2.57 Å and 2 Ir at 2.40 to 2.43 Å (of which 1 Ge is now 4.13 Å away), and lies 0.6 Å off the site, and one Ge atom has moved 1.1 Å away from the defect's site.", "This method has missed carriers that trap themselves on low-spin Co in its oxides, so it may miss one on Ir here, and a level near a band edge may in truth be deeper. That near the conduction-band bottom, and at so high a charge, (−1/−2) may not lie in the gap at all, given the error of the correction for the cell's size.", "The charge −1 is stable by only 0.05 eV, which is within this method's error, so it may not be stable at all."]}, "run_times": {"this_property": ["Our DFT code, HSE06 single point with band energies (32 atoms, 32 k-points, bands at 1 k-point): 3.4 min on 32 vCPUs (AMD EPYC).", "Our DFT code, r²SCAN single point with band energies (32 atoms, 32 k-points, bands at 4 k-points): 11 s on 16 vCPUs (AMD EPYC).", "Our DFT code, r²SCAN DFPT Γ-point phonons, permittivity and Born charges with their ground state (32 atoms, 54 k-points, further k-points of its own for the field's response): 12 s on one H100 GPU.", "pydefect, finite-size charge corrections, 23 runs: 2 to 3 s each on 4 vCPUs (AMD EPYC), summing to 52 s.", "Our DFT code, HSE06 single point of the perfect supercell for the step to the valence-band top (64 atoms, 1 k-point): 44 s on 16 vCPUs (Intel Xeon).", "Our DFT code, HSE06 single point with band edges for the step to the valence-band top (32 atoms, 27 k-points): 57 s on 16 vCPUs (Intel Xeon).", "Its runs, timed or not, include those on the perfect crystal, and the semilocal search for the defect's structures."]}}